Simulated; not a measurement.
{"material": "amorphous SiO₂/largely crystalline HfO₂ with an oxide layer of 75% Sn and 25% Tm", "family": "dipole layers between amorphous silica and largely crystalline hafnia", "design": {"dopant": "Sn", "codopant": "Tm", "share": 25}, "added_cations_1e14_per_cm2": {"Sn": 5.44, "Tm": 1.81}, "method": "Learned potentials made this structure. NEP89 quenched the two films, and PET-MAD relaxed them, and then, with every mass set to 25 u, melted the middle of the stack at 5000 K, held it at 3200 K for 4.5 ps, cooled it to 1400 K in 9 ps and then to 100 K, and relaxed it. r²SCAN in our DFT code at 500 eV (PAW, Γ point, dipole correction) then relaxed it for up to 12 steps, towards 0.12 eV/Å. Atoms tagged 0 stayed where the potentials put them, and those tagged 2 moved as one body. The undoped stacks' and crystalline oxides' values were calculated beforehand in our DFT code, with the same PAW files. A threshold shift is the vacuum step of a blank, which is the same stack with a layer of HfO₂, less this stack's. The learned potential is poor for open 4f shells, so it melted Lu in place of Tm, and only the DFT relaxation tells the two apart. There Tm is trivalent, with its 4f electrons held in the core, so their levels are left out of the gap.", "check_against_measurements": "This method missed its check: for six elements, differences between mean shifts were 0.32 V off, where 0.25 was allowed and predicting no change gives 0.44. That supports a large change's direction, and not its size. The other quantities are unchecked. No measured shift was compared for Sn. No measured shift was compared for Tm.", "limits": "There is no silicon channel, gate metal or fixed charge, and the layer was put at the interface by hand. The potentials have no explicit long-range electrostatics. PET-MAD's energies favour large dipoles more than r²SCAN's do, so it probably exaggerates differences between layers. The slab's free faces can set its gap. The melt's height is fixed by an assumed volume for each oxide, which the added thickness mostly repeats.", "note": "This is one small glass. Its step scatters from glass to glass by 0.6 to 1.2 V, depending on the layer, so only the mean of many is a prediction. A state's shares are as our DFT code divides it among the atoms, and another division would give other shares.", "caution": "Some of these results are doubtful; see the notes after them.", "zero_of_the_shifts": "The blank only adds HfO₂ to HfO₂, which should shift nothing, yet its vacuum step lies 0.26 ± 0.05 V from that of the stack with no layer, for an unknown cause. So the zero of these shifts is unsure by about that much, and those from the blank were mostly more negative than the measured ones. This layer's mean shift is negative from the blank and positive from the stack with no layer, so the calculation doesn't show which way it moves a threshold.", "threshold_shift_of_all_cells_V": {"mean": -0.07, "standard_error": 0.075, "cells": 117, "mean_from_the_stack_with_no_layer": 0.19}, "r2SCAN": {"vacuum_step_hafnia_less_silica_eV": -0.491, "slab_gap_eV": 3.333, "highest_filled_state_shares": {"O": 0.96, "Si": 0.0, "Hf": 0.01, "Sn": 0.02, "Tm": 0.01}, "lowest_empty_state_shares": {"O": 0.6, "Si": 0.02, "Hf": 0.1, "Sn": 0.28, "Tm": 0.01}, "threshold_shift_V": -0.905, "largest_force_left_eV_per_angstrom": 0.081, "dopants": {"Sn": {"effective_coordination_number": 5.08, "oxygen_bond_angstrom": 2.031, "share_of_its_oxygens_on_Si": 0.15, "share_of_its_oxygens_on_Hf": 0.74}, "Tm": {"effective_coordination_number": 4.98, "oxygen_bond_angstrom": 2.215, "share_of_its_oxygens_on_Si": 0.18, "share_of_its_oxygens_on_Hf": 0.55}}, "Si_O_Si_bridges": 43, "oxygens_on_one_Si": 9, "O_O_bonds": 0}, "structure_from_the_learned_potentials": {"cell_angstrom": [10.5, 10.5, 29.0], "elements": "O O Si O Si O O O O O Si Si O O O O O O O Si O O Si O O O O O Si O O O O Si O Si O Si O O Si O O O Si O O O Si O Si Si Si Si Si O O O O O O O O O Si Si Si Si O Si O Si O O O Hf O O O O O O O Hf Hf O O O O O Hf Hf O O O O O O Hf Hf O O Hf O Hf O O Hf Hf O Hf Hf O O Hf O Hf O O Hf O O O O O O Hf O Hf O O Hf O O O Hf O Hf Hf O O Hf Hf O O Sn O O O O O O O O Sn O Sn O Sn Sn Tm O O Tm O Sn O", "tags": "11101100100001111100010011001010101110101001101101000000001100000111111121221212111222211121221111211111122112211222122221212222112211121122211211111111111111111111111", "positions_angstrom": [[1.13, 3.496, 11.535], [10.122, 4.226, 9.053], [1.986, 0.513, 9.377], [2.556, 7.418, 8.578], [0.243, 2.121, 11.417], [7.139, 1.785, 13.377], [2.048, 0.667, 7.751], [3.734, 3.728, 5.817], [1.562, 9.515, 9.723], [0.396, 8.59, 7.533], [4.088, 7.032, 8.228], [5.14, 9.681, 6.699], [4.251, 5.845, 7.14], [3.174, 9.524, 12.387], [6.279, 8.932, 10.009], [8.762, 2.967, 18.033], [0.168, 7.388, 9.906], [10.474, 5.183, 15.109], [7.866, 5.01, 7.428], [4.957, 4.532, 6.502], [5.914, 10.472, 7.9], [8.265, 0.045, 9.194], [1.022, 4.642, 8.391], [4.654, 8.32, 7.438], [6.86, 1.665, 10.681], [8.255, 7.72, 11.086], [7.579, 8.41, 7.729], [7.849, 2.363, 8.168], [6.881, 2.46, 14.843], [9.134, 9.117, 5.657], [0.036, 1.551, 12.861], [1.551, 3.405, 7.479], [7.496, 4.293, 9.781], [1.189, 8.236, 8.882], [5.81, 7.927, 12.383], [9.726, 7.055, 11.218], [10.314, 7.411, 12.662], [7.139, 3.821, 8.248], [2.838, 1.778, 12.511], [9.204, 5.132, 5.285], [2.615, 3.392, 12.231], [6.347, 9.361, 5.623], [3.873, 10.435, 6.026], [2.124, 5.08, 9.47], [6.945, 8.587, 11.478], [7.524, 7.031, 5.542], [8.133, 3.434, 15.014], [0.812, 1.379, 10.087], [2.306, 0.413, 6.167], [3.366, 0.735, 10.206], [7.704, 5.474, 5.88], [7.001, 9.549, 8.723], [0.225, 5.644, 5.673], [2.143, 3.384, 5.937], [7.676, 8.526, 6.104], [5.615, 3.677, 7.719], [6.231, 4.824, 5.473], [2.024, 1.841, 5.434], [4.528, 6.269, 9.615], [9.202, 2.57, 10.65], [0.423, 7.21, 5.217], [0.58, 5.734, 7.267], [1.295, 9.807, 5.502], [1.266, 4.502, 5.108], [0.193, 8.676, 5.942], [3.306, 5.576, 10.505], [9.056, 4.273, 10.23], [8.042, 1.588, 9.609], [9.408, 5.416, 11.262], [6.67, 0.916, 12.135], [5.108, 0.673, 12.238], [3.584, 0.455, 11.823], [9.157, 6.901, 22.057], [2.499, 8.34, 17.684], [7.407, 9.653, 23.83], [5.66, 8.364, 23.451], [3.892, 8.233, 19.788], [2.161, 4.381, 21.867], [2.072, 5.756, 18.253], [3.911, 1.971, 23.889], [9.102, 0.334, 18.245], [0.46, 3.071, 19.513], [4.204, 5.841, 16.525], [9.163, 3.122, 23.455], [0.408, 0.537, 22.356], [5.665, 4.372, 21.87], [0.413, 1.971, 23.884], [7.598, 5.8, 16.596], [0.394, 0.297, 20.194], [7.431, 0.354, 20.252], [9.158, 8.365, 23.449], [9.136, 4.223, 19.753], [3.904, 9.655, 23.825], [7.408, 7.213, 23.877], [3.978, 0.268, 20.187], [2.96, 2.965, 16.18], [2.298, 7.588, 14.458], [7.785, 5.675, 20.143], [7.409, 5.782, 22.351], [7.42, 6.756, 18.456], [4.701, 5.977, 13.987], [2.024, 0.752, 18.21], [3.984, 6.64, 18.424], [7.273, 3.064, 20.002], [0.472, 7.099, 18.069], [3.906, 7.215, 23.877], [3.909, 4.41, 23.822], [0.416, 6.963, 14.507], [2.247, 9.689, 19.668], [0.404, 9.656, 23.821], [3.907, 5.784, 22.351], [0.148, 1.617, 18.174], [6.911, 1.291, 16.013], [7.413, 1.969, 23.892], [3.909, 0.537, 22.363], [0.41, 4.412, 23.818], [3.905, 7.69, 13.047], [5.663, 9.623, 21.872], [2.16, 6.903, 22.053], [5.663, 3.119, 23.457], [2.162, 1.651, 22.068], [9.711, 5.362, 18.059], [5.658, 6.897, 22.06], [0.333, 5.546, 20.292], [2.156, 9.627, 21.867], [9.161, 4.376, 21.867], [2.162, 3.123, 23.453], [5.662, 1.648, 22.075], [5.613, 9.347, 19.759], [9.076, 7.917, 18.319], [9.16, 1.651, 22.071], [7.41, 0.534, 22.364], [6.202, 10.35, 18.118], [7.302, 8.3, 19.965], [1.552, 0.087, 15.272], [2.158, 8.367, 23.446], [0.628, 8.386, 19.62], [5.381, 3.881, 19.784], [0.408, 5.786, 22.345], [7.413, 4.409, 23.825], [9.153, 9.626, 21.87], [9.166, 9.397, 19.736], [7.332, 1.539, 18.566], [0.409, 7.216, 23.873], [2.92, 6.63, 11.649], [3.941, 4.438, 15.119], [0.248, 7.821, 16.233], [0.133, 2.575, 16.408], [4.538, 8.683, 15.054], [5.464, 3.217, 14.854], [5.69, 7.773, 17.814], [7.185, 8.621, 15.519], [3.683, 4.166, 11.291], [2.484, 3.924, 13.762], [3.682, 1.842, 17.665], [3.42, 3.11, 19.292], [2.715, 9.173, 15.856], [7.465, 10.008, 12.1], [9.18, 4.324, 16.381], [1.974, 4.433, 19.787], [1.241, 2.001, 14.682], [3.796, 5.463, 20.235], [4.115, 0.211, 16.543], [5.992, 6.872, 15.579], [5.524, 2.46, 18.224], [5.978, 9.975, 16.134], [5.702, 5.404, 18.664]]}, "structure_after_r2SCAN": {"cell_angstrom": [10.5, 10.5, 29.0], "elements": "O O Si O Si O O O O O Si Si O O O O O O O Si O O Si O O O O O Si O O O O Si O Si O Si O O Si O O O Si O O O Si O Si Si Si Si Si O O O O O O O O O Si Si Si Si O Si O Si O O O Hf O O O O O O O Hf Hf O O O O O Hf Hf O O O O O O Hf Hf O O Hf O Hf O O Hf Hf O Hf Hf O O Hf O Hf O O Hf O O O O O O Hf O Hf O O Hf O O O Hf O Hf Hf O O Hf Hf O O Sn O O O O O O O O Sn O Sn O Sn Sn Tm O O Tm O Sn O", "tags": "11101100100001111100010011001010101110101001101101000000001100000111111121221212111222211121221111211111122112211222122221212222112211121122211211111111111111111111111", "positions_angstrom": [[1.156, 3.477, 11.419], [10.12, 4.23, 9.048], [1.984, 0.505, 9.361], [2.556, 7.418, 8.578], [0.246, 2.118, 11.335], [7.217, 1.818, 13.218], [2.048, 0.667, 7.751], [3.734, 3.728, 5.817], [1.562, 9.511, 9.728], [0.396, 8.59, 7.533], [4.088, 7.032, 8.228], [5.14, 9.681, 6.699], [4.251, 5.845, 7.14], [3.183, 9.526, 12.258], [6.254, 8.934, 9.992], [8.806, 3.04, 17.794], [0.167, 7.354, 9.85], [10.551, 5.212, 14.896], [7.866, 5.01, 7.428], [4.957, 4.532, 6.502], [5.914, 10.472, 7.9], [8.286, 0.028, 9.171], [1.022, 4.642, 8.391], [4.654, 8.32, 7.438], [6.827, 1.628, 10.594], [8.244, 7.694, 10.984], [7.579, 8.41, 7.729], [7.849, 2.363, 8.168], [6.957, 2.524, 14.661], [9.134, 9.117, 5.657], [0.049, 1.548, 12.77], [1.551, 3.405, 7.479], [7.486, 4.302, 9.777], [1.189, 8.236, 8.882], [5.859, 7.9, 12.364], [9.719, 7.055, 11.155], [10.308, 7.501, 12.561], [7.139, 3.821, 8.248], [2.868, 1.792, 12.442], [9.204, 5.132, 5.285], [2.64, 3.395, 12.118], [6.347, 9.361, 5.623], [3.873, 10.435, 6.026], [2.152, 5.074, 9.423], [6.963, 8.568, 11.436], [7.524, 7.031, 5.542], [8.224, 3.479, 14.804], [0.78, 1.373, 10.0], [2.306, 0.413, 6.167], [3.376, 0.766, 10.148], [7.704, 5.474, 5.88], [7.001, 9.549, 8.723], [0.225, 5.644, 5.673], [2.143, 3.384, 5.937], [7.676, 8.526, 6.104], [5.615, 3.677, 7.719], [6.231, 4.824, 5.473], [2.024, 1.841, 5.434], [4.557, 6.279, 9.602], [9.189, 2.566, 10.611], [0.423, 7.21, 5.217], [0.58, 5.734, 7.267], [1.295, 9.807, 5.502], [1.266, 4.502, 5.108], [0.193, 8.676, 5.942], [3.328, 5.562, 10.454], [9.045, 4.277, 10.219], [8.054, 1.571, 9.582], [9.417, 5.412, 11.257], [6.684, 0.896, 12.056], [5.125, 0.662, 12.22], [3.609, 0.469, 11.758], [9.194, 7.012, 21.781], [2.524, 8.424, 17.481], [7.444, 9.764, 23.554], [5.696, 8.476, 23.174], [3.951, 8.315, 19.531], [2.198, 4.492, 21.591], [2.124, 5.829, 17.983], [3.948, 2.082, 23.613], [9.137, 0.411, 17.986], [0.489, 3.175, 19.305], [4.275, 5.896, 16.284], [9.2, 3.233, 23.179], [0.445, 0.648, 22.08], [5.702, 4.484, 21.594], [0.45, 2.082, 23.608], [7.663, 5.871, 16.331], [0.422, 0.415, 19.915], [7.464, 0.444, 19.984], [9.194, 8.476, 23.173], [9.152, 4.309, 19.503], [3.941, 9.766, 23.548], [7.445, 7.324, 23.601], [4.017, 0.378, 19.875], [3.056, 2.964, 15.958], [2.349, 7.608, 14.332], [7.823, 5.769, 19.88], [7.446, 5.893, 22.074], [7.461, 6.841, 18.197], [4.706, 5.973, 13.769], [2.052, 0.802, 17.95], [4.043, 6.709, 18.16], [7.307, 3.152, 19.739], [0.499, 7.161, 17.905], [3.943, 7.326, 23.6], [3.946, 4.521, 23.546], [0.462, 7.013, 14.369], [2.289, 9.746, 19.408], [0.441, 9.767, 23.545], [3.944, 5.895, 22.074], [0.192, 1.68, 18.001], [6.956, 1.36, 15.829], [7.45, 2.08, 23.615], [3.946, 0.648, 22.086], [0.447, 4.523, 23.542], [3.9, 7.691, 12.92], [5.7, 9.734, 21.596], [2.196, 7.014, 21.776], [5.7, 3.23, 23.181], [2.198, 1.762, 21.792], [9.729, 5.44, 17.822], [5.695, 7.008, 21.784], [0.382, 5.684, 20.001], [2.193, 9.738, 21.59], [9.198, 4.487, 21.591], [2.199, 3.234, 23.177], [5.699, 1.759, 21.799], [5.652, 9.437, 19.515], [9.113, 7.997, 18.096], [9.196, 1.763, 21.795], [7.447, 0.645, 22.087], [6.282, 10.399, 17.863], [7.319, 8.374, 19.706], [1.617, 0.112, 15.048], [2.195, 8.478, 23.17], [0.652, 8.49, 19.411], [5.42, 3.96, 19.531], [0.445, 5.897, 22.069], [7.45, 4.52, 23.549], [9.19, 9.738, 21.594], [9.178, 9.49, 19.478], [7.371, 1.621, 18.292], [0.446, 7.327, 23.596], [2.868, 6.608, 11.566], [3.998, 4.462, 14.938], [0.264, 7.87, 16.066], [0.226, 2.668, 16.248], [4.581, 8.713, 14.844], [5.56, 3.311, 14.634], [5.737, 7.832, 17.498], [7.247, 8.709, 15.233], [3.73, 4.137, 11.184], [2.503, 3.983, 13.615], [3.729, 1.862, 17.478], [3.451, 3.202, 19.037], [2.784, 9.234, 15.665], [7.487, 9.994, 12.032], [9.257, 4.377, 16.164], [2.009, 4.524, 19.524], [1.304, 2.052, 14.538], [3.834, 5.547, 19.961], [4.174, 0.243, 16.338], [6.081, 6.924, 15.277], [5.554, 2.524, 17.987], [6.033, 10.016, 15.909], [5.756, 5.482, 18.418]]}, "notes_on_the_results": {"known_limit": "Where our DFT code holds a lanthanide's 4f shell in the core, it uses pslibrary's PAW files with an added f projector. That projector was set by agreement with VASP, so a repeat in VASP isn't wholly independent. "}, "run_times": ["melt and quench of 2 cells with the learned potential PET-MAD, 64 runs (167 atoms): 2,134 to 5,450 s each on 4 vCPUs (AMD EPYC, Intel Xeon).", "r²SCAN relaxation in our DFT code, 127 runs (167 atoms): 148 to 1,973 s each on 16 vCPUs (AMD EPYC, Intel Xeon).", "HSE06 single point in our DFT code, 4 runs (167 atoms): 492 to 807 s each on 16 vCPUs (AMD EPYC)."]}